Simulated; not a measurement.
{"formula": "Mn2RhPd9", "space_group": "P4/mmm", "property": "relaxed structure and formation energy", "method": {"name": "r²SCAN", "program": "dft", "known_error": "On magnetic metals in our tests, it missed measured formation enthalpies by 0.08 eV per atom and volumes by 2% on average. Its competing phases and elements may have used any of our builds. Put on one zero, their energies agreed within 0.13 meV per atom in nine of ten, but about one magnetic run in fifty ended in another state."}, "notes": ["A learned potential took the relaxation's first steps, and DFT finished it. No distortion of lower symmetry was looked for, except any that an order of spins or orbitals brings, so the crystal may be unstable against one.", "The hull is built from a list of measured and predicted phases of these elements, in the same method. Most of those were relaxed by a learned potential and then loosely by DFT, which in a few left the potential's cell as it was.", "In our tests the cohesive energies of 22 transition metals missed by 0.4 eV per atom on average, and a compound carries its elements' errors in proportion.", "The states at the Fermi level are averaged over about 0.1 eV.", "A label such as Pd1 counts that element's sites, in the structure's order.", "Our list of phases has no other structure of this formula, so none was compared.", "The calculation leaves out spin–orbit coupling, which is strong on Rh, and can change or remove the moments, and with them the order and any gap.", "r²SCAN can give a metal moments that are too large, or that the real one lacks, and can choose the wrong order."], "values": {"formation_energy_eV_per_atom": -0.218, "energy_above_hull_meV_per_atom": 38, "cohesive_energy_eV_per_atom": 4.29, "band_gap_eV": 0.0, "states_at_fermi_level_per_eV_per_atom": 0.8, "unenhanced_sommerfeld_coefficient_mJ_per_K2_per_mol_of_atoms": 1.89, "density_g_per_cm3": 10.92, "volume_Å3_per_atom": 14.83, "magnetic_order": "ferromagnetic", "kind_of_order_is_decided_in_this_method": true, "net_moment_μB_per_formula_unit": 12.53, "dimensions_of_bonding": 3, "is_polar": false, "nearest_neighbours_Å": {"Mn–Pd": 2.74, "Pd–Pd": 2.75, "Rh–Pd": 2.75}, "neighbours": {"Mn": "12 Pd (4 at 2.74, 4 at 2.75 and 4 at 2.78 Å) [cuboctahedron]", "Rh": "12 Pd (4 at 2.75 and 8 at 2.76 Å) [cuboctahedron]", "Pd1": "4 Rh at 2.75 Å and 8 Pd at 2.76 Å [cuboctahedron]", "Pd2": "4 Mn at 2.74 Å and 8 Pd (4 at 2.75 and 4 at 2.76 Å) [cuboctahedron]", "Pd3": "4 Mn at 2.75 Å and 8 Pd at 2.76 Å [cuboctahedron]", "Pd4": "8 Pd (4 at 2.75 and 4 at 2.76 Å), 2 Rh at 2.76 Å and 2 Mn at 2.78 Å [cuboctahedron]"}, "shortest_distances_of_other_pairs_Å": {"Mn–Mn": 3.87, "Rh–Rh": 3.89, "Mn–Rh": 3.95}, "lowest_mixture_of_other_formulas": [{"formula": "MnPd5", "space_group": "Cmmm", "share_of_atoms": 0.625, "formation_energy_eV_per_atom": -0.261, "structure_is_by_analogy": true}, {"formula": "Mn3Pd11", "space_group": "Cmmm", "share_of_atoms": 0.292, "formation_energy_eV_per_atom": -0.321, "structure_is_from": "our own calculations"}, {"formula": "Rh", "share_of_atoms": 0.083}], "energy_above_that_mixture_meV_per_atom": 38}, "structure": {"cell": {"a": 3.889, "c": 11.761}, "sites": [["Mn", "2g", 0, 0, 0.3354], ["Rh", "1a", 0, 0, 0], ["Pd", "1c", 0.5, 0.5, 0], ["Pd", "2e", 0, 0.5, 0.5], ["Pd", "2h", 0.5, 0.5, 0.3329], ["Pd", "4i", 0, 0.5, 0.1662]], "relaxed_in": "r²SCAN", "before_relaxation": {"source": "a calculated one from the Alexandria database", "space_group": "P4/mmm", "cell": {"a": 3.919, "c": 11.794}, "sites": [["Mn", "2g", 0, 0, 0.3341], ["Rh", "1a", 0, 0, 0], ["Pd", "1c", 0.5, 0.5, 0], ["Pd", "2e", 0, 0.5, 0.5], ["Pd", "2h", 0.5, 0.5, 0.3335], ["Pd", "4i", 0, 0.5, 0.1673]]}}, "notes_on_the_results": {"notes": ["The formation energy is relative to antiferromagnetic δ-Mn (lower in r²SCAN than its usual form), fcc Rh and fcc Pd (ferromagnetic in r²SCAN, unlike the real metal; the moments lower that metal by about 10 meV per Pd atom)."]}, "run_times": {"relaxation_and_ground_state": ["The learned potential PET-OMat, first guess at the structure, which DFT may not use (12 atoms): 9 s on 4 vCPUs (Intel Xeon).", "r²SCAN single point, 4 runs (12 atoms, spin-polarised): from 12 s (50 k-points) to 42 s (256 k-points, light settings) on 4 vCPUs (AMD EPYC), summing to 1.8 min.", "r²SCAN single point, 11 runs (spin-polarised): from 14 s (24 atoms, 128 k-points, light settings) to 70 s (48 atoms, 64 k-points, light settings) on 16 vCPUs (AMD EPYC), summing to 5.3 min.", "r²SCAN relaxation, 2 runs (spin-polarised, 4 steps): 14 s (12 atoms, 200 k-points) and 28 s (24 atoms, 100 k-points) on 16 vCPUs (AMD EPYC).", "r²SCAN single point, 2 runs (24 atoms, 128 k-points, spin-polarised, light settings): 4.9 to 5.3 min each on 16 vCPUs (AMD EPYC).", "r²SCAN single point with band energies (12 atoms, 486 k-points, bands at 126 k-points, spin-polarised): 23 s on 16 vCPUs (AMD EPYC).", "Together these used 4.5 vCPU-hours."]}}